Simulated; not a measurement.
{"step": "CCHOH* + O* → CCHO* + OH*", "face": "Ru(0001)", "about": "Part of a network of reactions for the thermal atomic layer deposition of Ru on itself. The slab was cut from the crystal at rev-vdW-DF2's lattice (a = 2.711, c = 4.276 Å), and is 6.4 Å thick, with its lowest 50% of atoms held. In rev-vdW-DF2's tests of this slab with Cl, CO and an adatom, a finer k-mesh than the energies' moved an energy of adsorption by up to 0.01 eV (0.5%), a wider cell (where the site was the same) by 0.01 eV (0.6%), and more held layers by 0.07 eV (3.3%), where the percentages are of those energies' mean size.", "method": "Plane-wave PAW DFT in our DFT code. rev-vdW-DF2 made the structures and vibrations, from starts that learned potentials proposed, and r²SCAN+rVV10, optB88-vdW and RPBE are single points on those structures. optB88-vdW is close kin to rev-vdW-DF2, so their agreement shows little, and RPBE has no dispersion, so it binds large fragments too weakly. A star marks what is adsorbed. Each fragment is alone in its cell on a clean face, where a film that grows is crowded and rough. Energies are electronic, with no zero-point energy unless they say so. The slab is Ru64, with its lowest 32 atoms held, in a cell of 1.02 nm² by 22.5 Å, with a dipole correction. Its k-mesh is 2×2 shifted for structures and 3×3 shifted for energies, which are extrapolated from a Gaussian smearing of 0.2 eV. Each energy had a search for lower electronic states. rev-vdW-DF2's also tested for a magnet, and the other methods have spin only where it found one. Wavenumbers are with the slab held still, so by the reduced mass the stretch of a bond to one of its atoms is too low, by up to about half where that atom is much the lighter. Reactants and products are each at their lowest found, and apart, from runs that aren't among those timed here. Atoms count as bonded within 1.22 times the sum of their covalent radii plus 0.1 Å, and hollows of different stacking aren't told apart.", "search": "The learned potential PET-MAD began 18 scans and 40 guesses with the bonds half made, and refined the lowest, which it also tried at 24 other places. Another learned potential climbed from 32 copies of the lowest tops. DFT tried 1 of the lowest paths, and a lower one may exist. Moves between sites and conformers are taken to be faster than the step. One calculator jumped between all these structures, which is the likely cause of any warning on its trajectory's energy.", "known_errors": ["Against 15 barriers of small molecules on Ru, Rh, Ir and NiAl, derived from measurements (three are those of functionals that match molecular beams, one of them RPBE), the mean absolute error was 0.41 eV (46% of the mean size) in rev-vdW-DF2, 0.50 (55%) in r²SCAN+rVV10, 0.35 (39%) in optB88-vdW and 0.16 (18%) in RPBE. On average rev-vdW-DF2 put the 7 from the gas 0.56 eV (77%) too low, the 5 splittings on the surface 0.29 eV (31%) too low and the 3 recombinations 0.28 eV (22%) too high. In rev-vdW-DF2, 29 differences between them of over 0.2 eV (0.87 on average) were 58% off, and 86% had the right sign. So rev-vdW-DF2 missed our pass mark (0.2 eV and 25%, with differences under 50% off and 85% right in sign). RPBE met it. Trends between faces are barely tested. No measured case had a halogen, a precursor or a large ligand, or was on Mo or a silicide.", "A random 162 steps were searched again on PET-MAD alone, about three times as hard and from another seed. In rev-vdW-DF2 its top was over 0.1 eV lower (about 14% of a typical barrier) in 24, and that much higher in 11. Only 10 of the lower ones were converged saddles that lead to the products, and those were at most 0.5 eV lower.", "As a test of the program alone, VASP made r²SCAN+rVV10 single points on the same structures for 1099 steps of smaller fragments without spin. Its barriers differed from our DFT code's by a mean 0.004 eV (0.6% of their mean size), and by at most 0.03."], "outcome": "The top is a saddle that was converged on DFT's forces, with a negative curvature along its mode. DFT relaxations from its two sides gave the structures before and after it. Those could stop at 0.05 eV/Å, so either may be a shelf and no true minimum.", "top_above_the_reactants_eV": {"rev-vdW-DF2": 0.43, "r²SCAN+rVV10": 0.53, "optB88-vdW": 0.42, "RPBE": 0.41, "range": "0.12 eV, 27% of their mean size (0.11 eV without RPBE)"}, "reaction_energy_eV": {"rev-vdW-DF2": 0.56, "r²SCAN+rVV10": 0.57, "optB88-vdW": 0.56, "RPBE": 0.71, "range": "0.15 eV, 25% of their mean size (0.01 eV without RPBE)", "signs": "agree"}, "rates": {"about": "By transition-state theory, at kT/h over the highest in free energy of the top and the two sides, with no tunnelling, diffusion or count of equivalent paths. Where two fragments meet, a constant is per site, and is to be multiplied by both coverages. The adsorbate's atoms vibrate harmonically on a rigid slab, with imaginary modes and those under 50 cm⁻¹ raised to that, which understates the entropy of what is loosely bound.", "°C": [200, 300, 400], "forward": {"rev-vdW-DF2_zero_point_change_to_the_top_eV": -0.13, "rev-vdW-DF2_prefactor_over_the_top_at_300_°C_per_s": "4.8e+12", "log10_rate_constant_per_s": {"rev-vdW-DF2": [7.6, 8.6, 9.4], "r²SCAN+rVV10": [7.5, 8.6, 9.4], "optB88-vdW": [7.6, 8.7, 9.4], "RPBE": [6.0, 7.3, 8.3], "range": [1.6, 1.4, 1.1], "range_without_RPBE": [0.1, 0.1, 0.0]}}, "backward": "In every method its free energy only falls, so it's at the theory's ceiling of kT/h, about 1e13 per s."}, "in_rev-vdW-DF2": {"apart": {"CCHOH*": "C to 3 Ru; C to 1 Ru", "O*": "O to 3 Ru", "CCHO*": "C to 3 Ru; C to 1 Ru; O to 1 Ru", "OH*": "O to 3 Ru"}, "along_the_path": {"before": {"eV_against_the_top_on_the_structures_mesh": -0.14, "parting_O4–H5_Å": 1.02, "forming_H5–O6_Å": 1.69, "bonded": "C to 3 Ru; O to 3 Ru"}, "top": {"eV_against_the_top_on_the_structures_mesh": 0.0, "parting_O4–H5_Å": 1.31, "forming_H5–O6_Å": 1.15, "bonded": "C to 3 Ru; O to 3 Ru"}, "after": {"eV_against_the_top_on_the_structures_mesh": -0.01, "parting_O4–H5_Å": 1.52, "forming_H5–O6_Å": 1.05, "bonded": "C to 3 Ru; O to 3 Ru"}}, "at_the_top": {"bonds_to_the_slab_Å": {"C1–Ru(s)": [2.04, 2.04, 2.04], "O6–Ru(s)": [2.09, 2.15, 2.15]}, "own_bonds_Å": {"C1–C2": 1.43, "C2–H3": 1.11, "C2–O4": 1.26, "H5–O6": 1.15}, "bader_charge_e": -1.14, "bader_charges_e": {"C1": -0.55, "C2": 0.82, "H3": 0.07, "O4": -1.08, "H5": 0.62, "O6": -1.02}, "work_function_eV": {"clean": 5.3, "with_it": 5.25}, "d_band_centre_of_the_bonded_atoms_when_clean_eV": -1.46, "largest_move_of_a_slab_atom_Å": 0.1, "wavenumbers_cm-1": "565i 68 194 224 278 288 413 419 456 632 736 906 1139 1179 1310 1370 1590 2940", "structure_Å": "C1 0.00 0.00 1.26; C2 0.00 0.19 2.68; H3 0.00 -0.70 3.33; O4 -0.01 1.32 3.25; H5 -0.01 2.33 2.41; O6 0.00 3.06 1.53; Ru(s) -1.42 -0.86 0.07; Ru(s) 0.00 1.62 0.02; Ru(s) 1.41 -0.86 0.07; Ru(s) -1.33 3.84 0.04; Ru(s) 1.33 3.84 0.03"}}, "notes": ["In rev-vdW-DF2, r²SCAN+rVV10, optB88-vdW, RPBE the top lies below the reactants or the products, so the barrier is only the rise to the higher of those."], "run_times": ["a search for a fragment's poses with the learned potential PET-MAD (69 atoms): 382 s on 16 vCPUs (AMD EPYC).", "a search for a step's saddles with the learned potential PET-MAD (70 atoms): 1,890 s on 16 vCPUs (AMD EPYC).", "rev-vdW-DF2 search for a saddle and its ends in our DFT code, with the learned potential PET-MAD choosing the steps, 2 runs (70 atoms): 124 to 254 s each on 16 vCPUs (AMD EPYC).", "rev-vdW-DF2 relaxation of a slab in our DFT code (64 atoms): 29 s on 16 vCPUs (AMD EPYC).", "rev-vdW-DF2 single point on a slab in our DFT code, with a search for lower electronic states, 3 runs (64 to 70 atoms): 16 to 360 s each on 16 vCPUs (AMD EPYC).", "r²SCAN+rVV10 single point on a slab in our DFT code, with a search for lower electronic states, 2 runs (64 to 70 atoms): 130 to 206 s each on 16 vCPUs (AMD EPYC).", "optB88-vdW single point on a slab in our DFT code, with a search for lower electronic states, 2 runs (64 to 70 atoms): 32 to 63 s each on 16 vCPUs (AMD EPYC).", "RPBE single point on a slab in our DFT code, with a search for lower electronic states, 2 runs (64 to 70 atoms): 24 to 43 s each on 16 vCPUs (AMD EPYC).", "searches for saddles and their ends with a learned potential, and not DFT (70 atoms): 14 s on one shared H100.", "rev-vdW-DF2 force constants of an adsorbate by finite differences in our DFT code (70 atoms): 603 s on 16 vCPUs (AMD EPYC)."]}